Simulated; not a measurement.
{"property": "capture of carriers at a defect's level", "host": "wurtzite AlN", "formula": "AlN", "space_group": "P6_3mc", "defect": "Sn on a site of Al", "symbol": "Sn_Al", "level": "(+1/0)", "series": ["Capture at the levels of Sn_Al in wurtzite AlN", "Capture at the (+1/0) level of Sn_Al in wurtzite AlN, alone and with a neighbouring defect", "Capture at the (+1/0) level of defects on a site of Al in wurtzite AlN", "Capture at the (+1/0) level of Sn on a cation's site, in several hosts"], "method": "Every value is calculated by DFT, and not measured, in our plane-wave PAW DFT code. Each is under its method's name: the screened hybrid HSE06; DD-r²SCAN, which is r²SCAN with a share of 1/ε∞ = 0.236 of unscreened exact exchange; the middle-range hybrid HISS; or plain r²SCAN, whose gap is too narrow. The cell has 160 sites, on r²SCAN's lattice, with one mean-value k-point and smooth cutoffs centred on 480 eV (HSE06 and HISS) and 510 eV (DD-r²SCAN and r²SCAN). Each charge's start came from a search of many sites, shapes and spins in r²SCAN and HSE06, on an earlier build. HSE06 relaxed those starts. To find two states that a downhill path joins, one charge's structure is then given the other charge and relaxed. Each method relaxed both states at those spins, and followed each along the line through the minima, with closed shells kept unpolarised. Lower electronic states were searched for at both minima's structures, and not at the other points. The points take a looser SCF tolerance than the default, which moved a test's energy by under 0.2 meV. Where the carrier leaves its orbital on the defect, the difference of the two curves is extended as a straight line. Levels have Kumagai and Oba's correction (Phys. Rev. B 89, 195205), and count from that method's own band edges. The ions beyond the cell are added, as a second vibration that a point charge displaces, to the relaxation energies, Huang–Rhys factors, light, barriers and cross-sections. Cross-sections follow Alkauskas, Yan and Van de Walle (Phys. Rev. B 90, 075202), on each method's anharmonic curves. All take HSE06's electron–phonon coupling with the bands within 26 meV of the edge, uncorrected for the cell's charge, and a point charge's Sommerfeld factor at HSE06's harmonic mean mass. That analysis is by our own code. There is no spin–orbit coupling, dispersion term, vibrational entropy or narrowing of the gap by vibrations.", "lab_check": {"result": "This kind missed most of the marks that were set before it was compared with measurements. Only its levels passed. The figures are HSE06's, mostly for Si, Ge and GaN, and no gate oxide or silicon nitride was checked.", "levels": "Passed in HSE06 and DD-r²SCAN, and missed in the other two. 55 of 57 were found, and missed by 0.13 eV on average (10% of the gap), and by up to 0.67. DD-r²SCAN's missed by 0.13, HISS's by 0.18 and r²SCAN's by 0.28. Differences within a host missed by 0.14 eV, which is 90% of their mean size, though those over 0.2 eV had the right sign in 93% of pairs. The only three in oxides (Ga₂O₃ and ZnO) were all about 0.4 eV too shallow (34 to 71% of their depth). HSE06's gaps of GaN and AlN are 8% too narrow, and the other hybrids' 5 to 16% too wide. Oxides' gaps may be further off.", "relaxation_energies": "Missed. 20 were too large by 0.17 eV on average (53% of the measured mean), as an offset and not a factor, and the other hybrids' were larger still. In GaN about 0.07 eV of that comes from how the measured ones are defined. Changes within a host were good to 28%, and those over 0.1 eV had the right sign in 96% of pairs. Ten phonon energies were 37% too low, largely as they leave out the ions beyond the cell.", "light": "Missed. All 16 energies were too low, by 0.45 eV on average (17%; DD-r²SCAN's missed by 12% and HISS's by 11%) and by up to 1.3 in ZnO, though changes over 0.2 eV within a host all had the right sign. Ten widths in GaN were within 11% on average, but their order was unreliable.", "cross_sections": "Missed badly. 30 of 44 got a value. The 16 that release under three times their relaxation energy were off by a median factor of 10, and by up to 10⁵. The other 14 were off by a median factor of about 6,000, and by up to 10¹⁰ or more, nearly all too low, as were all 7 at attractive centres.", "barriers": "Missed. The cross-sections' own had a value for only 11, which missed by 0.02 eV on average, or as much as their size. Of the 16 classical barriers on the curves, 8 were under 0.1 eV, and the rest were 0.12 to 2.3 eV. So a high barrier or a small cross-section here doesn't show that the real capture is slow."}, "known_error": "A random sample, of 69 levels of 25 defects, was repeated in HSE06 in a cell about twice as large, at one k-point. In gaps over 2 eV the levels moved by 0.3% of the gap on average, the relaxation energies by 1.5% of their mean and the barriers by 5% of theirs. In narrower gaps those were 1.3%, 7% and 27%, the last mostly in a few cases. Cross-sections typically moved under twofold, but at worst by over 10⁵ (in Ge). By the later, fuller set of those repeats, about one in nine distances between the minima, and one in seven Huang–Rhys factors, moved by 10% or more. Searching 26 crossings in all coordinates changed their barriers by about 20% of their mean, and lowered 5 by over 0.1 eV. In a small cell, VASP's HSE06 repeated 172 sums of the two relaxation energies to 0.3% of their mean in the wider gaps, and to 0.5% in the narrower. In one more it ended in another electronic state, and was 55% higher. A barrier that rests on an extended curve is rough. Searching 61 defects again, with three times the random moves, found a lower state at 7 of their 183 stable charges (4%).", "definitions": "Q is the mass-weighted distance along the straight line from the higher charge's minimum (x = 0) to the lower's (x = 1). A charge's relaxation energy is its energy at the other's structure above its own minimum. Its phonon energy is from the cell's curvature along Q about that minimum, and its Huang–Rhys factor counts the phonons in its relaxation. A barrier on the curves is the least classical energy at which the two states meet, with the carrier at its band's edge. Tunnelling or a crossing off the line can make a real activation energy far lower, and a repulsive centre's field adds to it. Marcus's is (released − λ)²/4λ, for the mean relaxation energy λ, where the two are within twofold. A capture is inverted if it releases more than the final charge's relaxation energy. Light's energies are vertical ones, between the level and that band's edge. They're given where they lie in the gap and both charges keep the carrier on the defect, and don't show that it glows. A width is at half height, for a Gaussian. It takes one vibration along the line for all those in the cell, and so is narrower than they would give wherever soft and stiff ones both take part. A cross-section is for direct capture by many phonons alone, into one final structure, and is the coefficient over √(3kT/m), with the density-of-states mass. It leaves out capture through excited or hydrogen-like states, other vibrations, Auger capture and light, so a real one can be far larger. The carrier is taken to be in its band, though many oxides trap holes by themselves. A host's atom between the sites, with an empty site beside it, has sometimes just swung aside by about 1 Å, with its bonds whole. A small v is a vacancy.", "notes_with_values_in_HSE06_unless_they_name_another_method": ["Some of these results are doubtful; see the notes after them."], "band_gap_eV": {"HSE06": 5.59, "DD-r²SCAN": 6.65, "HISS": 6.62, "r²SCAN": 4.91}, "level_above_valence_band_eV": {"HSE06": 4.7, "DD-r²SCAN": 5.24, "HISS": 5.37, "r²SCAN": 4.04}, "distance_between_the_minima_u½Å": {"HSE06": 2.33, "DD-r²SCAN": 2.5, "HISS": 2.52, "r²SCAN": 2.29}, "longest_move_of_an_atom_Å": {"HSE06": 0.18, "DD-r²SCAN": 0.18, "HISS": 0.18, "r²SCAN": 0.18}, "part_of_each_relaxation_energy_from_ions_beyond_the_cell_eV": 0.2, "states": [{"charge": 1, "net_spin_μB": 0, "structure_in_HSE06": "One Sn lies on a 4-fold site of Al, with 4 N at 2.02 to 2.04 Å.", "relaxation_energy_eV": {"HSE06": 1.18, "DD-r²SCAN": 1.28, "HISS": 1.34, "r²SCAN": 1.14}, "phonon_energy_meV": {"HSE06": 40, "DD-r²SCAN": 39, "HISS": 39, "r²SCAN": 40}, "Huang_Rhys_factor": {"HSE06": 26.0, "DD-r²SCAN": 30.0, "HISS": 31.0, "r²SCAN": 25.0}}, {"charge": 0, "net_spin_μB": 1, "structure_in_HSE06": "One Sn lies on a 4-fold site of Al, with 4 N at 2.10 to 2.16 Å.", "relaxation_energy_eV": {"HSE06": 0.85, "DD-r²SCAN": 0.99, "HISS": 1.04, "r²SCAN": 0.83}, "phonon_energy_meV": {"HSE06": 37, "DD-r²SCAN": 38, "HISS": 39, "r²SCAN": 37}, "Huang_Rhys_factor": {"HSE06": 20.0, "DD-r²SCAN": 23.0, "HISS": 24.0, "r²SCAN": 19.0}}], "electron_capture": {"reaction": "Sn_Al(+1) + e⁻ → Sn_Al(0)", "centre": "attractive", "energy_released_eV": {"HSE06": 0.9, "DD-r²SCAN": 1.41, "HISS": 1.25, "r²SCAN": 0.86}, "barrier_rests_on_an_extended_curve_in": "HSE06, DD-r²SCAN and HISS", "barrier_on_the_curves_eV": {"HSE06": 0.0, "DD-r²SCAN": 0.09, "HISS": 0.02, "r²SCAN": 0.0}, "Marcus's_barrier_eV": {"HSE06": 0.0, "DD-r²SCAN": 0.02, "HISS": 0.0, "r²SCAN": 0.0}, "emitted_light_eV": {"DD-r²SCAN": 0.42, "HISS": 0.21}, "absorbed_light_that_frees_the_carrier_eV": {"HSE06": 2.07, "DD-r²SCAN": 2.69, "HISS": 2.59, "r²SCAN": 2.0}, "doubts_on_the_cross_section": "A value over 1.4e-13 cm² passes what s-wave scattering allows at 300 K, so it only shows that the capture is very fast.", "direct_multiphonon_cross_section_at_300_K_cm²": {"HSE06": 4.7e-12, "DD-r²SCAN": 8.7e-13, "HISS": 3.3e-12, "r²SCAN": 4.6e-12}, "its_range_among_the_hybrids_in_decades": 0.7, "in_HSE06": {"coupling_eV_per_u½Å": 0.23, "coupling_taken_at": "Sn_Al(0)", "Sommerfeld_factor_at_300_K": 11.0, "coefficient_at_300_K_cm³_per_s": 9.9e-05, "cross_section_cm²": {"150 K": 9.6e-12, "450 K": 2.9e-12}, "its_activation_energy_near_300_K_eV": -0.03}}, "hole_capture": {"reaction": "Sn_Al(0) + h⁺ → Sn_Al(+1)", "centre": "neutral", "energy_released_eV": {"HSE06": 4.7, "DD-r²SCAN": 5.24, "HISS": 5.37, "r²SCAN": 4.04}, "barrier_on_the_curves_eV": {"HSE06": "over 2.5", "DD-r²SCAN": "over 2.5", "HISS": "over 2.5"}, "Marcus's_barrier_eV": {"HSE06": "over 2.5", "DD-r²SCAN": "over 2.5", "HISS": "over 2.5", "r²SCAN": 2.37}, "emitted_light_eV": {"HSE06": 3.52, "DD-r²SCAN": 3.96, "HISS": 4.03, "r²SCAN": 2.9}, "its_width_at_0_K_eV": {"HSE06": 0.58, "DD-r²SCAN": 0.59, "HISS": 0.6, "r²SCAN": 0.57}, "absorbed_light_that_frees_the_carrier_eV": {"HSE06": 5.55, "DD-r²SCAN": 6.23, "HISS": 6.41, "r²SCAN": 4.87}, "doubts_on_the_cross_section": "In HSE06 the capture releases over three times its relaxation energy, where one vibration gives far too little, and other routes usually take over.", "direct_multiphonon_cross_section_at_300_K_cm²": {"HSE06": "under 1e-24", "DD-r²SCAN": "under 1e-24", "HISS": "under 1e-24", "r²SCAN": "under 1e-24"}, "in_HSE06": {"coupling_eV_per_u½Å": 0.0006, "coupling_taken_at": "Sn_Al(+1)", "Sommerfeld_factor_at_300_K": 1.0}}, "agreement_between_methods": {"the_level_lies": {"in the gap's upper half": "HSE06, DD-r²SCAN, HISS and r²SCAN"}, "the_lower_barrier_on_the_curves_is": {"the electron's": "HSE06, DD-r²SCAN, HISS and r²SCAN"}, "the_electron's_capture_is": {"inverted": "HSE06, DD-r²SCAN, HISS and r²SCAN"}, "the_hole's_capture_is": {"inverted": "HSE06, DD-r²SCAN, HISS and r²SCAN"}, "range_of_λ_among_the_hybrids_as_percent_of_its_mean": 16}, "atoms_in_HSE06": {"orbital_that_takes_the_carrier": "By Löwdin's projections at x = 0.5 and one k-point, which can make like atoms differ, it has 27% on Sn1 (mostly s), 13% on N4 (mostly p), 13% on N1 (mostly p) and 12% on N3 (mostly p), and 5% on the half of the atoms that is furthest from the defect.", "bonds_and_near_distances_that_change_most_Å_from_+1_to_0": ["N4–Sn1 2.041 → 2.158", "N1–Sn1 2.021 → 2.123", "N3–Sn1 2.022 → 2.120", "N2–Sn1 2.021 → 2.100", "Al2–N4 1.907 → 1.847", "Al1–N1 1.916 → 1.859"], "columns": "atom | place at x = 0, in Å from the defect's middle | move to x = 1, in Å | moments at x = 0 and 1, in μB | Bader charges likewise", "nearest_atoms": ["Sn1 | 0.00 0.00 0.00 | 0.13 0.07 0.06 | 0.00 0.26 | 2.07 1.59", "N1 | 1.66 -0.96 -0.63 | 0.08 -0.11 -0.09 | 0.00 0.14 | -2.20 -2.25", "N2 | -1.66 -0.96 -0.63 | 0.07 0.04 0.03 | 0.00 0.01 | -2.20 -2.24", "N3 | 0.00 1.92 -0.62 | -0.06 0.12 -0.09 | 0.00 0.14 | -2.20 -2.25", "N4 | 0.00 0.00 2.04 | -0.04 -0.02 0.17 | 0.00 0.14 | -2.21 -2.27", "Al1 | 1.58 -0.92 -2.54 | 0.01 -0.02 -0.03 | 0.00 0.01 | 2.49 2.48", "Al2 | -1.59 -0.92 2.56 | -0.02 -0.01 0.03 | 0.00 0.01 | 2.48 2.48"]}, "curves_in_HSE06": {"columns": "x | Q in u½Å | the cell's energy in eV above its own minimum, of Sn_Al(+1) | of Sn_Al(0). Brackets mark a point that the curve leaves out, as one charge's electrons are changing their state there or before it, and a dash one that wasn't obtained.", "points": ["-1.57 | -3.66 | 2.598 | –", "-1.15 | -2.69 | 1.401 | (2.521)", "-0.76 | -1.77 | 0.603 | (1.657)", "-0.37 | -0.87 | 0.144 | (1.063)", "0.00 | 0.00 | 0.000 | 0.652", "0.25 | 0.58 | 0.064 | 0.412", "0.50 | 1.17 | 0.251 | 0.200", "0.75 | 1.75 | 0.557 | 0.053", "1.00 | 2.33 | 0.976 | 0.000", "1.41 | 3.29 | 1.886 | 0.153", "1.81 | 4.23 | 3.015 | 0.600", "2.24 | 5.23 | 4.444 | 1.391", "2.71 | 6.32 | 6.212 | 2.584"]}, "host_crystal": {"primitive_cell_Å": ["3.1071 0.0000 0.0000", "-1.5536 2.6908 0.0000", "0.0000 0.0000 4.9789"], "supercell_matrix": [[-4, 0, 0], [1, -2, 2], [2, 5, 0]], "nearest_image_Å": 12.4, "means_over_directions_in_r²SCAN": {"optical_permittivity": 4.24, "static_permittivity": 8.23, "mean_longitudinal_optical_phonon_meV": 113}, "masses_of_one_band_and_valley_in_HSE06": {"electron": {"density_of_states": 0.3, "harmonic_mean": 0.3}, "hole": {"density_of_states": 1.6, "harmonic_mean": 0.64}}}, "notes_on_the_results": {"notes_with_values_in_HSE06_unless_they_name_another_method": ["Sn_Al(0) is never the lowest charge (a negative U), by at least 0.18 eV: +1 and -1 are equal at 4.51 eV from the valence band's edge."]}, "run_times": ["HSE06 relaxation and search for lower electronic states in our DFT code, 3 runs (160 atoms): 14 to 15 s each on one H200.", "HSE06 in our DFT code: both charges' relaxations, the points of both curves, and the searches for lower electronic states (160 atoms): 97 s on one H200.", "HSE06 relaxation of the perfect supercell, and band edges in the primitive cell, in our DFT code (160 atoms): 16 s on one H200.", "HSE06 electron–phonon couplings with the band edges in our DFT code (160 atoms): 73 s on one H200.", "DD-r²SCAN in our DFT code: both charges' relaxations, the points of both curves, and the searches for lower electronic states (160 atoms): 121 s on one H200.", "DD-r²SCAN relaxation of the perfect supercell, and band edges in the primitive cell, in our DFT code (160 atoms): 17 s on one H200.", "HISS in our DFT code: both charges' relaxations, the points of both curves, and the searches for lower electronic states (160 atoms): 186 s on one H200.", "HISS relaxation of the perfect supercell, and band edges in the primitive cell, in our DFT code (160 atoms): 34 s on one H200.", "r²SCAN in our DFT code: both charges' relaxations, the points of both curves, and the searches for lower electronic states (160 atoms): 249 s on 32 vCPUs (AMD EPYC).", "r²SCAN relaxation of the perfect supercell, and band edges in the primitive cell, in our DFT code (160 atoms): 12 s on one H200."]}